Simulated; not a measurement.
{"what": "The passage of one Ru atom through graphene with a trivacancy.", "series": ["Metals through graphene with a trivacancy (the metal changes)", "Ru through openings in graphene (the opening changes)"], "method": "Plane-wave PAW DFT in our DFT code, with a smooth cutoff about 450 eV, Gaussian smearing of 0.05 eV, a dipole correction and a search for lower electronic states at each minimum and top. Structures, and every value that names no other method, are from r²SCAN+rVV10 on a shifted 2×2 k-mesh, at its own lattice constant. The values of HSE06+rVV10, rev-vdW-DF2, RPBE are single points at those structures, and not their own minima or saddles. HSE06's rVV10 has our DFT code's own fitted damping. RPBE has no dispersion. Each value under energies includes the change that r²SCAN+rVV10 gave on a shifted 4×4 k-mesh. The periodic cell is neutral, with one guest, and the sheet free-standing, with no substrate, metal film or field. Energies are static, with no zero-point or thermal terms, and with collinear spin and no spin–orbit coupling.", "search": "The learned potential PET-MAD-S 1.6 proposed the structures: it dropped the atom on up to ten spots of each face (or of one, where they're alike) and put it at 16 random places in the sheet, all within 2.9 Å of the defect's middle. The minima and tops given here were then relaxed in r²SCAN+rVV10, with every atom free and the cell fixed, the tops by a climbing elastic band. The atom was also dropped into the widest channel in r²SCAN+rVV10 itself. The path is the lowest over all those hops, which may be joined through copies by symmetry. Hops that looked far lower than the highest weren't climbed. No path was tried on which the atom stays behind in place of one of the sheet's, so a lower route may exist.", "lab_check": "The barriers are unchecked, as we found no measured one for a metal's passage through a known opening. Against related measurements, mostly on supported sheets or bulk crystals, r²SCAN+rVV10 missed two of our marks. Taking a top under the free atom's energy plus 0.3 eV as passable, it gave 4 of 5 reported outcomes (3 of them inferred with DFT's help), but not the only one that was blocked, Au at bilayer silica. For K on graphene it gave a binding 46% (0.46 eV) stronger, and a height just over 7% lower, than those on graphite, against marks of 25% and 7%. It met our marks on 6 bond lengths in graphene's holes (1.2% off on average; 4 are EXAFS fits of N-doped carbon powders) and on adatoms' sites and magnetism (5 of 6 right, but not Co's site).", "known_errors": "The search can miss a lower path or minimum. A second one, with other random starts and twice the effort, moved 5 of 58 random cases' barriers by over 0.1 eV: one down by 0.4 eV (53%), and four up by 8 to 14%. Another learned potential led DFT to a barrier over 0.1 eV lower in 2 of 27 (by 4 to 5%), and to such a deeper minimum in 1 of 28 (by 7% of its binding). Cells about twice as large moved 10 barriers by 0.05 eV on average (1.5% of their mean, but 45% of the smallest), and their binding energies by up to 7%, though the cases that depend most on the k-mesh weren't among them. In 4 cases VASP, on the same structures, differed by up to 0.02 eV in the barrier (at most 8%) and up to 0.13 eV in the binding energy (29% of that one).", "definitions": "A minimum counts if the guest has pulled none of the sheet's atoms from its place and lies within 3.7 Å of the defect's axis, or else only where no other was found. A landing is the lowest such one that an atom dropped from that side relaxed into, which can lie within the sheet, or at which the proposed paths stopped at over 0.5 Å from the middle on that side, if the way from there has the same top. A barrier is the path's top over that landing, so it leaves out the energy to get away again afterwards. The binding energy is the free atom's and the empty sheet's, less that of the deepest minimum that counts, which needn't lie on the path. A height is over the sheet's middle plane, as that lies about the atom. The solid metal is hcp Ru.", "empty_sheet": {"cell": "C69", "unstrained_lattice_constant_A": 2.455, "faces_are_alike": true, "widest_straight_channel_radius_to_the_nuclei_A": 1.91, "buckling_A": 0.0, "cell_moment_muB": {"r²SCAN+rVV10": 1.0, "HSE06+rVV10": 1.0, "rev-vdW-DF2": 1.0, "RPBE": 1.0}, "about_the_moments": "On the finer k-mesh r²SCAN+rVV10 gives the cell 0.5 μB, so these moments, and the splitting of any levels, come partly from the coarser one.", "work_function_of_the_upper_face_eV": 4.8, "about": "This is the lowest form that was found from starts near the plain cut. One whose atoms have hopped to other sites could be lower.", "largest_move_as_the_opening_relaxed_A": 0.47}, "free_atom_moment_muB": {"r²SCAN+rVV10": 4.0, "HSE06+rVV10": 4.0, "rev-vdW-DF2": 4.0, "RPBE": 4.0}, "outcome": "In r²SCAN+rVV10 the opening holds the atom 6.7 eV more tightly than the perfect sheet does, so getting away costs more than passing.", "energies": {"barrier_from_above_eV": {"r²SCAN+rVV10": 0.24, "HSE06+rVV10": 0.08, "rev-vdW-DF2": 0.51, "RPBE": 0.56}, "binding_energy_eV": {"r²SCAN+rVV10": 8.13, "HSE06+rVV10": 7.69, "rev-vdW-DF2": 8.56, "RPBE": 7.19}, "top_over_the_free_atom_eV": {"r²SCAN+rVV10": -7.89, "HSE06+rVV10": -7.6, "rev-vdW-DF2": -8.04, "RPBE": -6.64}, "deepest_minimum_over_the_solid_metal_eV": {"r²SCAN+rVV10": -1.46}, "top_over_the_solid_metal_eV": {"r²SCAN+rVV10": -1.22}, "deepest_minimum_over_an_adatom_on_the_perfect_sheet_eV": {"r²SCAN+rVV10": -6.7, "HSE06+rVV10": -6.33, "rev-vdW-DF2": -6.73, "RPBE": -6.27}, "top_over_an_adatom_on_the_perfect_sheet_eV": {"r²SCAN+rVV10": -6.45, "HSE06+rVV10": -6.24, "rev-vdW-DF2": -6.22, "RPBE": -5.72}}, "agreement": {"barrier_from_above": "The 4 functionals span 0.48 eV (200% of r²SCAN+rVV10's value), and agree on the sign.", "binding_energy": "The 4 functionals span 1.37 eV (17% of r²SCAN+rVV10's value), and agree on the sign.", "top_over_the_free_atom": "The 4 functionals span 1.40 eV (18% of r²SCAN+rVV10's value), and agree on the sign."}, "landing_from_above": {"height_A": 0.36, "nearest_neighbours_A": {"C": [2.01, 2.05, 2.05, 2.41, 2.41]}, "guest_hirshfeld_moment_muB": 0.0, "guest_bader_charge_e": 0.81, "sheet_bonds_opened": ["C–C from 1.81 to 2.48 Å", "C–C from 1.84 to 2.48 Å"], "largest_move_of_a_sheet_atom_A": 0.57, "cell_moment_muB": {"r²SCAN+rVV10": 0.0, "HSE06+rVV10": 0.0, "rev-vdW-DF2": 0.0, "RPBE": 0.0}, "work_function_of_the_upper_face_eV": 4.47}, "top_of_the_path": {"height_A": 0.0, "nearest_neighbours_A": {"C": [2.01, 2.04, 2.04, 2.37, 2.4, 2.4]}, "guest_hirshfeld_moment_muB": 1.05, "guest_bader_charge_e": 0.89, "sheet_bonds_opened": ["C–C from 1.81 to 2.50 Å", "C–C from 1.84 to 2.50 Å"], "largest_move_of_a_sheet_atom_A": 0.56, "cell_moment_muB": {"r²SCAN+rVV10": 0.0, "HSE06+rVV10": 0.0, "rev-vdW-DF2": 2.0, "RPBE": 0.15}, "work_function_of_the_upper_face_eV": 4.61, "energy_of_bending_the_sheet_alone_eV": 2.41}, "path": {"about": "From above to below, in r²SCAN+rVV10, without the finer mesh. Energies count from the landing from above, and the images' include the smearing's entropy.", "steps": [{"minimum_eV": 0.0, "height_A": 0.36, "nearest_neighbours_A": {"C": [2.01, 2.05, 2.05, 2.41, 2.41]}}, {"hop": "climbed", "top_eV": 0.24, "images_height_A": [0.36, 0.34, 0.0, -0.33, -0.36], "images_eV": [0.0, 0.01, 0.24, 0.02, 0.0], "images_cell_moment_muB": [0.0, 0.0, 0.0, 0.0, 0.0]}, {"minimum_eV": 0.0, "height_A": -0.36, "nearest_neighbours_A": {"C": [2.01, 2.05, 2.05, 2.41, 2.41]}}], "crosses_this_far_from_the_axis_A": 0.4}, "structures": {"about": "Cartesian positions in Å, from r²SCAN+rVV10, of the guest and of 24 of the sheet's atoms about its way.", "cell": [[14.728, 0.0, 0.0], [-7.364, 12.755, 0.0], [0.0, 0.0, 14.0]], "empty": ["C -1.23 2.19 0.00", "C 0.00 1.60 0.00", "C -1.24 3.63 0.00", "C 2.44 -4.03 0.00", "C 1.39 -1.63 0.00", "C 2.46 -2.60 0.00", "C 2.37 -0.11 0.00", "C 3.69 -0.62 0.00", "C 1.23 2.19 0.00", "C 2.40 1.37 0.00", "C 0.00 4.33 0.00", "C 1.24 3.63 0.00", "C 3.74 -2.02 0.00", "C 3.64 2.16 0.00", "C -3.69 -0.61 0.00", "C -2.44 -4.03 0.00", "C -3.74 -2.02 0.00", "C -2.46 -2.60 0.00", "C -2.38 -0.10 0.00", "C -3.65 2.17 0.00", "C -2.40 1.37 0.00", "C 0.00 -3.87 0.00", "C -1.38 -1.64 0.00", "C 0.00 -2.23 0.00"], "landing_from_above": ["Ru 0.00 -0.40 0.33", "C -1.20 2.28 -0.06", "C 0.00 1.56 -0.11", "C -1.22 3.70 -0.06", "C 2.44 -4.10 -0.08", "C 1.16 -2.01 -0.17", "C 2.41 -2.66 -0.10", "C 2.34 0.15 0.16", "C 3.59 -0.55 0.11", "C 1.20 2.28 -0.05", "C 2.42 1.55 0.06", "C 0.00 4.42 -0.07", "C 1.22 3.70 -0.05", "C 3.65 -1.97 0.01", "C 3.66 2.26 0.06", "C -3.59 -0.55 0.10", "C -2.44 -4.10 -0.07", "C -3.65 -1.97 0.01", "C -2.41 -2.67 -0.10", "C -2.34 0.15 0.15", "C -3.66 2.26 0.04", "C -2.42 1.55 0.04", "C 0.00 -4.18 -0.03", "C -1.16 -2.01 -0.16", "C 0.00 -2.78 -0.14"], "top_of_the_path": ["Ru 0.00 -0.41 0.00", "C -1.20 2.31 0.00", "C 0.00 1.60 0.00", "C -1.22 3.72 0.00", "C 2.44 -4.13 0.00", "C 1.20 -2.06 0.00", "C 2.43 -2.70 0.00", "C 2.33 0.16 0.00", "C 3.58 -0.54 0.00", "C 1.20 2.31 0.00", "C 2.42 1.56 0.00", "C 0.00 4.43 0.00", "C 1.22 3.72 0.00", "C 3.65 -1.97 0.00", "C 3.66 2.26 0.00", "C -3.59 -0.54 0.00", "C -2.44 -4.13 0.00", "C -3.65 -1.97 0.00", "C -2.43 -2.70 0.00", "C -2.33 0.16 0.00", "C -3.66 2.26 0.00", "C -2.42 1.56 0.00", "C 0.00 -4.20 0.00", "C -1.20 -2.06 0.00", "C 0.00 -2.79 0.00"]}, "run_times": ["relaxation with r²SCAN+rVV10 in our DFT code (2 atoms): 4 s on 8 vCPUs (AMD EPYC).", "starting structures, relaxed by the learned potential PET-MAD-S 1.6 (69 atoms): 50 s on 4 vCPUs (AMD EPYC).", "r²SCAN+rVV10 relaxations in our DFT code, with searches for lower electronic states, 22 runs (69 to 70 atoms): 84 to 447 s each on 16 vCPUs (AMD EPYC).", "a search for resting places and paths, by the learned potential PET-MAD-S 1.6 (70 atoms): 102 s on 8 vCPUs (Intel Xeon).", "r²SCAN+rVV10 climbing elastic band in our DFT code, with a search for lower electronic states at its top, 2 runs (70 atoms): 521 to 1,088 s each on 16 vCPUs (AMD EPYC).", "single points in our DFT code, with searches for lower electronic states, by r²SCAN+rVV10, rev-vdW-DF2, RPBE, 4 runs (1 to 70 atoms): 30 to 476 s each on 16 vCPUs (AMD EPYC).", "HSE06+rVV10 single point in our DFT code, started from r²SCAN+rVV10's, with searches for lower electronic states, 4 runs (1 to 70 atoms): 24 to 67 s each on one H200.", "single points in our DFT code, with searches for lower electronic states, by r²SCAN+rVV10 (69 atoms): 117 s on 16 vCPUs (AMD EPYC).", "r²SCAN+rVV10 relaxation of the solid metal in our DFT code (2 atoms): 10 s on 8 vCPUs (AMD EPYC)."]}